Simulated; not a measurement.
{"formula": "BiGaSbO6", "space_group": "P-31c", "property": "Mössbauer parameters", "of": {"nucleus": "121Sb"}, "method": {"name": "r²SCAN", "program": "dft", "known_error": "In our tests its isomer shifts missed 16 measured ones by 0.5 mm/s on average, and its quadrupole couplings missed 83 measured ones of various elements, three of them Sb's, by 10% in the median."}, "notes": ["The parameters are for atoms at rest. Velocities are for the γ ray of 37.13 keV. The coupling is eQVzz, for the ground level's tabulated quadrupole moment Q of −543 mb (Stone, IAEA, INDC(NDS)-0833, 2021).", "The isomer shift is against InSb, from the density at the nucleus by a straight line that is fitted to the measured shifts of 16 sites. In our tests that line put InSb itself at +0.47 mm/s, and not at zero. How well it ranks similar crystals hasn't been tested.", "Spin–orbit coupling is left out, which can move the gradients at and beside Bi and Sb. In our tests it moved some heavy elements' by next to nothing, and Bi's in Bi₂Se₃ by over half.", "The remaining notes are on the crystal's structure and ground state.", "By the formula's charges, its Bi or Sb has a partly filled s shell, so in the real crystal those ions may split into two valences and open a gap. In our tests BaBiO₃, SrBiO₃ and BiO₂ were metals with one Bi site, but had gaps in lower forms with two."], "structure": {"cell": {"a": 5.19, "c": 9.471}, "sites": [["Bi", "2b", 0, 0, 0], ["Ga", "2c", "1/3", "2/3", 0.25], ["Sb", "2d", "2/3", "1/3", 0.25], ["O", "12i", 0.0011, 0.3595, 0.1373]], "relaxed_in": "r²SCAN", "starting_structure": "a calculated one from the Alexandria database"}, "values": {"sites": {"Sb": {"isomer_shift_mm_per_s": 7.88, "quadrupole_coupling_mm_per_s": -2.13, "Vzz_1e21_V_per_m2": 4.86, "asymmetry": 0, "Vzz_axis": "along c"}}}, "ground_state": {"method": "r²SCAN", "program": "dft", "energy_above_hull_meV_per_atom": 72, "magnetic_order": "none"}, "notes_on_the_results": {"notes": ["By Löwdin's projections, Sb's valence shell holds 0.98 s and 1.76 p electrons, of which the p orbital along the axis of Vzz holds 0.58 electrons, and the two across it 0.59 each on average. These counts move charge from anions to cations, so they compare only between sites with like neighbours, and to about 0.03 electron. In our tests an imbalance of under 0.2 electron followed the gradient poorly. In a few test crystals an s electron was worth about −19 mm/s of shift, and a p electron +1."]}, "run_times": {"this_property": ["r²SCAN single point with electric field gradients, 2 runs (18 atoms): 9 s (600 k-points) and 13 s (1,008 k-points) on 16 vCPUs (AMD EPYC).", "r²SCAN single point (18 atoms, 600 k-points): 16 s on 16 vCPUs (AMD EPYC).", "Together these used 10 vCPU-minutes."]}}